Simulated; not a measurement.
{"formula": "ScGaO3", "space_group": "C2/c", "property": "elastic stiffness", "method": {"name": "r²SCAN, from the stresses under strains of about 1% with the atoms relaxed, at 0 K", "program": "dft", "known_error": "In our tests of r²SCAN on semiconductors and insulators without moments, the bulk modulus was typically 6% from the measured one (167 crystals), and the shear modulus 4%, mostly too high (57)."}, "notes": ["The constants are the independent ones, in Voigt's notation, with x along a and y in the plane of a and b.", "The first three moduli are a polycrystal's, as Hill's means of Reuss's and Voigt's bounds, and they give the sound speeds and the Debye temperature. The hydrostatic bulk modulus is a single crystal's, in the limit of zero pressure. The minimum conductivity is Cahill's estimate of what vibrations alone would carry in the same solid fully disordered, at high temperature, and isn't the crystal's.", "An elastically stable crystal can still have unstable vibrations.", "The remaining notes are on the crystal's structure and ground state.", "The gap in r²SCAN is typically 20 to 30% too narrow, by our tests."], "caution": "The crystal's structure or ground state is in some doubt; see the notes after the results.", "values": {"bulk_modulus_GPa": 167, "shear_modulus_GPa": 69.9, "young_modulus_GPa": 184, "poisson_ratio": 0.32, "elastically_stable": true, "elastic_constants_GPa": {"C11": 234, "C12": 129, "C13": 123, "C22": 241, "C23": 115, "C33": 301, "C44": 91.7, "C55": 70.5, "C66": 61.4, "C15": 1.4, "C25": 15.7, "C35": -4.7, "C46": 12.3}, "density_g_per_cm3": 4.6, "hydrostatic_bulk_modulus_GPa": 166, "bulk_modulus_bounds_GPa": [166, 168], "shear_modulus_bounds_GPa": [67.8, 72.0], "universal_anisotropy_index": 0.31, "bulk_over_shear_modulus": 2.39, "young_moduli_along_x_y_z_GPa": [149, 157, 222], "linear_compressibilities_along_x_y_z_per_TPa": [2.23, 2.24, 1.54], "longitudinal_sound_speed_km_per_s": 7.53, "transverse_sound_speed_km_per_s": 3.9, "mean_sound_speed_km_per_s": 4.36, "debye_temperature_K": 572, "minimum_lattice_thermal_conductivity_W_per_m_K": 1.6}, "structure": {"cell": {"a": 9.753, "b": 9.09, "c": 5.386, "beta": 100.11}, "sites": [["Sc", "4e", 0, 0.0962, 0.25], ["Sc", "4e", 0, 0.7189, 0.25], ["Ga", "8f", 0.1952, 0.4077, 0.3], ["O", "8f", 0.1113, 0.0919, 0.6246], ["O", "8f", 0.1132, 0.2548, 0.1121], ["O", "8f", 0.1381, 0.4243, 0.6118]], "relaxed_in": "r²SCAN", "starting_structure": "a calculated one from the Alexandria database"}, "ground_state": {"method": "r²SCAN", "program": "dft", "energy_above_hull_meV_per_atom": 7, "magnetic_order": "none"}, "notes_on_the_results": {"notes": ["The remaining notes are on the crystal's structure and ground state.", "The crystal lies 7 meV per atom above another structure of this formula, one from the Materials Project in space group P6_3cm."]}, "run_times": {"this_property": ["r²SCAN relaxation in a fixed cell for the elastic constants, 9 runs (20 atoms, 90 k-points): from 13 s (3 steps) to 52 s (6 steps) on 16 vCPUs, summing to 5.3 min."]}}